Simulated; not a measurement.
{"formula": "BaSrPt", "space_group": "C2/m", "property": "electric field gradients and quadrupole couplings", "method": {"name": "r²SCAN+rVV10", "program": "dft", "known_error": "These runs use's own PAW data, which differ from the ground state's."}, "notes": ["The gradients are for atoms at rest. Vzz is the tensor's principal value of largest size. A coupling is the size of eQVzz/h, for the isotope's tabulated quadrupole moment Q (Stone, IAEA, INDC(NDS)-0833, 2021).", "Spin–orbit coupling is left out, which can move the gradients at and beside Pt. In our tests it moved some heavy elements' by next to nothing, and Bi's in Bi₂Se₃ by over half.", "We haven't compared a gradient at Pt with measurement, so the known error doesn't cover it."], "caution": "Some of these results are doubtful; see the notes after them.", "values": {"sites": {"Ba": {"Vzz_1e21_V_per_m2": -1.34, "asymmetry": 0.02, "isotope": "137Ba", "quadrupole_coupling_size_MHz": 7.63, "highest_NQR_line_MHz": 3.82}, "Sr": {"Vzz_1e21_V_per_m2": 0.5, "asymmetry": 0.38, "isotope": "87Sr", "quadrupole_coupling_size_MHz": 3.67, "highest_NQR_line_MHz": 0.605}, "Pt": {"Vzz_1e21_V_per_m2": -1.05, "asymmetry": 0.04, "Vzz_axis": "at 57° to its shortest bond (to Sr)"}}}, "structure": {"cell": {"a": 16.457, "b": 4.435, "c": 7.704, "beta": 118.11}, "sites": [["Ba", "4i", 0.1324, 0, 0.3009], ["Sr", "4i", 0.3596, 0, 0.1946], ["Pt", "4i", 0.2504, 0, 0.7521]], "relaxed_in": "r²SCAN+rVV10", "starting_structure": "a calculated one from the Alexandria database"}, "ground_state": {"method": "r²SCAN+rVV10", "program": "dft", "energy_above_hull_meV_per_atom": 32, "magnetic_order": "none"}, "notes_on_the_results": {"notes": ["At Pt, a coarser mesh of k-points changes the gradient by 9%.", "By Löwdin's projections in the DFT code, Pt's d orbitals hold 9.22 electrons, and dxy + dx²−y² − (dxz + dyz)/2 − dz² is −0.01, with z along the axis of Vzz. These counts move charge from anions to cations, so they compare only between sites with like neighbours, and to about 0.03 electron. A positive imbalance makes Vzz more positive, but uneven p orbitals, which aren't counted, often outweigh it.", "The gradient at Pt is what is left of large parts that cancel.", "At Ba and Sr, a coarser mesh of k-points may change the gradient by up to a quarter, or by 0.04 × 10²¹ V/m² where it is small.", "The remaining notes are on the crystal's structure and ground state.", "Learned potentials relaxed some other structures of this formula and put them higher, and DFT didn't calculate them, so one may still be lower."]}, "run_times": {"this_property": ["r²SCAN+rVV10 single point with electric field gradients (6 atoms, 1,728 k-points): 4.5 min on 4 vCPUs (Intel Xeon).", "r²SCAN+rVV10 single point with electric field gradients on a coarser k-mesh as a check (6 atoms, 784 k-points): 1.7 min on 4 vCPUs (Intel Xeon).", "r²SCAN+rVV10 single point (6 atoms, 384 k-points): 20 s on 16 vCPUs (Intel Xeon).", "Together these used 30 vCPU-minutes."]}}